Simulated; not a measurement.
{"series": "exchange with a surface group, as the reaction changes (crystal: AlN; face: (11-20); cover of the other sites: none; other atom's group: H; at a surface Al atom)", "what_changes": "the reaction", "about": "These values are gathered from the members' own records, and the series may have further members that aren't given here. A pair of members is compared in the methods that have both. The methods disagree on it if two put it in opposite orders, each by more than any stated margin, and it's otherwise too close to tell if one is within that margin. Signs are counted likewise. A percentage is null where the mean size is within the margin. Agreement between methods doesn't show that they're right.", "quantities": [{"quantity": "the barrier from the lowest earlier minimum on the surface to the saddle, in eV", "methods_and_checks": ["Plane-wave PAW DFT on slabs in VASP 6.6.1, with no zero-point terms. A learned potential proposed the structures, r²SCAN+rVV10 converged them, and any other method is a single point on those. This sort of step hasn't been checked against measurements. Where 17 of our saddles' energies from the gas were set against experiments, mostly for small molecules on silicon and metals, r²SCAN+rVV10 was off by 0.38 eV on average (70% of their mean size), and too low in 16. On the same structures the error was 0.30 eV (55%) in rev-vdW-DF2, 0.28 eV (51%) in RPBE. These checks, and any counts of repeated searches, are from calculations in our DFT code, another code. On our DFT code's structures for 81 cases, VASP's barriers and energies differed from that code's by a mean 0.016 eV in r²SCAN+rVV10 (1.4% of their mean size), by 0.009 eV or less in HSE06-D3(BJ) and RPBE (under 1%), and by 0.031 eV in rev-vdW-DF2 (3%). In the 38 quickest of 64 cases that were repeated whole, r²SCAN+rVV10's values differed by a median 0.013 eV (1%). But three of those searches ended with another path or site, and had values up to fourfold, or 1.5 eV, apart. RPBE has no dispersion term, so can put a state that dispersion binds, as it does a large adsorbed molecule, far too high. The methods' agreement is therefore also counted without it."], "members": [{"member": "H₂(g) + Cl* → H* + HCl(g)", "note": "The path rises with no saddle."}, {"member": "H₂(g) + C₂H₅* → H* + C₂H₆(g)", "note": "No path was found."}, {"member": "H₂O(g) + Cl* → OH* + HCl(g)", "note": "No path was found."}, {"member": "H₂O(g) + C₂H₅* → OH* + C₂H₆(g)", "note": "No path was found."}, {"member": "H₂O(g) + H* → OH* + H₂(g)", "note": "Only a part of the step has a saddle."}, {"member": "NH₃(g) + Cl* → NH₂* + HCl(g)", "note": "The path rises with no saddle."}, {"member": "NH₃(g) + C₂H₅* → NH₂* + C₂H₆(g)", "note": "Its own record lists a doubt. It counts from the gas bound at another site.", "r²SCAN+rVV10": 1.74, "HSE06-D3(BJ)": 1.86, "rev-vdW-DF2": 1.68, "RPBE": 1.63}, {"member": "N₂H₄(g) + H* → N₂H₃* + H₂(g)", "note": "Its own record lists a doubt. It counts from the gas bound at another site.", "r²SCAN+rVV10": 1.4, "HSE06-D3(BJ)": 1.46, "rev-vdW-DF2": 1.35, "RPBE": 1.16}], "agreement": {"margin": 0.03, "all methods but RPBE": {"on_each_member's_sign": {"agree": 2, "disagree": 0}, "on_each_pair's_order": {"agree": 1, "disagree": 0}}, "all methods": {"on_each_member's_sign": {"agree": 2, "disagree": 0}, "on_each_pair's_order": {"agree": 1, "disagree": 0}}, "HSE06-D3(BJ) against r²SCAN+rVV10": {"on_each_member's_sign": {"agree": 2, "disagree": 0}, "on_each_pair's_order": {"agree": 1, "disagree": 0}, "mean_difference": 0.09, "mean_absolute_difference_as_percent_of_the_mean_size": 5.7, "mean_absolute_difference_in_changes_between_members_as_percent_of_their_mean_size": 17.6}, "rev-vdW-DF2 against r²SCAN+rVV10": {"on_each_member's_sign": {"agree": 2, "disagree": 0}, "on_each_pair's_order": {"agree": 1, "disagree": 0}, "mean_difference": -0.055, "mean_absolute_difference_as_percent_of_the_mean_size": 3.5, "mean_absolute_difference_in_changes_between_members_as_percent_of_their_mean_size": 2.9}, "RPBE against r²SCAN+rVV10": {"on_each_member's_sign": {"agree": 2, "disagree": 0}, "on_each_pair's_order": {"agree": 1, "disagree": 0}, "mean_difference": -0.175, "mean_absolute_difference_as_percent_of_the_mean_size": 11.1, "mean_absolute_difference_in_changes_between_members_as_percent_of_their_mean_size": 38.2}}}, {"quantity": "the largest rise on the whole way from the reactants to the products, any desorption included, in eV", "methods_and_checks": ["Plane-wave PAW DFT on slabs in VASP 6.6.1, with no zero-point terms. A learned potential proposed the structures, r²SCAN+rVV10 converged them, and any other method is a single point on those. This sort of step hasn't been checked against measurements. Where 17 of our saddles' energies from the gas were set against experiments, mostly for small molecules on silicon and metals, r²SCAN+rVV10 was off by 0.38 eV on average (70% of their mean size), and too low in 16. On the same structures the error was 0.30 eV (55%) in rev-vdW-DF2, 0.28 eV (51%) in RPBE. These checks, and any counts of repeated searches, are from calculations in our DFT code, another code. On our DFT code's structures for 81 cases, VASP's barriers and energies differed from that code's by a mean 0.016 eV in r²SCAN+rVV10 (1.4% of their mean size), by 0.009 eV or less in HSE06-D3(BJ) and RPBE (under 1%), and by 0.031 eV in rev-vdW-DF2 (3%). In the 38 quickest of 64 cases that were repeated whole, r²SCAN+rVV10's values differed by a median 0.013 eV (1%). But three of those searches ended with another path or site, and had values up to fourfold, or 1.5 eV, apart. RPBE has no dispersion term, so can put a state that dispersion binds, as it does a large adsorbed molecule, far too high. The methods' agreement is therefore also counted without it."], "members": [{"member": "H₂(g) + Cl* → H* + HCl(g)", "note": "No saddle was found. Its own record lists a doubt. The fragment ends on a neighbouring Al atom, and the group's own site is bare, so the reaction energy includes any difference between those sites.", "r²SCAN+rVV10": 1.98, "HSE06-D3(BJ)": 1.96, "rev-vdW-DF2": 1.81, "RPBE": 1.4}, {"member": "H₂(g) + C₂H₅* → H* + C₂H₆(g)", "note": "No path was found."}, {"member": "H₂O(g) + Cl* → OH* + HCl(g)", "note": "No path was found."}, {"member": "H₂O(g) + C₂H₅* → OH* + C₂H₆(g)", "note": "No path was found."}, {"member": "H₂O(g) + H* → OH* + H₂(g)", "note": "Its own record lists a doubt. It counts from the gas bound at another site. Its largest rise ends at a product far above its lowest. In its lowest product the fragment is on a neighbouring Al atom, and the group's own site is bare, so the reaction energy includes any difference between those sites.", "r²SCAN+rVV10": 1.47, "HSE06-D3(BJ)": 1.57, "rev-vdW-DF2": 1.33, "RPBE": 1.02}, {"member": "NH₃(g) + Cl* → NH₂* + HCl(g)", "note": "No saddle was found. Its own record lists a doubt. It counts from the gas bound at another site.", "r²SCAN+rVV10": 3.19, "HSE06-D3(BJ)": 3.22, "rev-vdW-DF2": 2.92, "RPBE": 2.46}, {"member": "NH₃(g) + C₂H₅* → NH₂* + C₂H₆(g)", "note": "Its own record lists a doubt. It counts from the gas bound at another site.", "r²SCAN+rVV10": 1.74, "HSE06-D3(BJ)": 1.86, "rev-vdW-DF2": 1.68, "RPBE": 1.63}, {"member": "N₂H₄(g) + H* → N₂H₃* + H₂(g)", "note": "Its own record lists a doubt. It counts from the gas bound at another site.", "r²SCAN+rVV10": 1.4, "HSE06-D3(BJ)": 1.46, "rev-vdW-DF2": 1.35, "RPBE": 1.16}], "agreement": {"margin": 0.03, "all methods but RPBE": {"on_each_member's_sign": {"agree": 5, "disagree": 0}, "on_each_pair's_order": {"agree": 9, "disagree": 0, "too_close_to_tell": 1}}, "all methods": {"on_each_member's_sign": {"agree": 5, "disagree": 0}, "on_each_pair's_order": {"agree": 8, "disagree": 2}}, "HSE06-D3(BJ) against r²SCAN+rVV10": {"on_each_member's_sign": {"agree": 5, "disagree": 0}, "on_each_pair's_order": {"agree": 10, "disagree": 0}, "mean_difference": 0.058, "mean_absolute_difference_as_percent_of_the_mean_size": 3.4, "mean_absolute_difference_in_changes_between_members_as_percent_of_their_mean_size": 8.6}, "rev-vdW-DF2 against r²SCAN+rVV10": {"on_each_member's_sign": {"agree": 5, "disagree": 0}, "on_each_pair's_order": {"agree": 9, "disagree": 0, "too_close_to_tell": 1}, "mean_difference": -0.138, "mean_absolute_difference_as_percent_of_the_mean_size": 7.1, "mean_absolute_difference_in_changes_between_members_as_percent_of_their_mean_size": 13.4}, "RPBE against r²SCAN+rVV10": {"on_each_member's_sign": {"agree": 5, "disagree": 0}, "on_each_pair's_order": {"agree": 8, "disagree": 2}, "mean_difference": -0.422, "mean_absolute_difference_as_percent_of_the_mean_size": 21.6, "mean_absolute_difference_in_changes_between_members_as_percent_of_their_mean_size": 38.6}}}, {"quantity": "the saddle's energy from the gas, in eV", "methods_and_checks": ["Plane-wave PAW DFT on slabs in VASP 6.6.1, with no zero-point terms. A learned potential proposed the structures, r²SCAN+rVV10 converged them, and any other method is a single point on those. This sort of step hasn't been checked against measurements. Where 17 of our saddles' energies from the gas were set against experiments, mostly for small molecules on silicon and metals, r²SCAN+rVV10 was off by 0.38 eV on average (70% of their mean size), and too low in 16. On the same structures the error was 0.30 eV (55%) in rev-vdW-DF2, 0.28 eV (51%) in RPBE. These checks, and any counts of repeated searches, are from calculations in our DFT code, another code. On our DFT code's structures for 81 cases, VASP's barriers and energies differed from that code's by a mean 0.016 eV in r²SCAN+rVV10 (1.4% of their mean size), by 0.009 eV or less in HSE06-D3(BJ) and RPBE (under 1%), and by 0.031 eV in rev-vdW-DF2 (3%). In the 38 quickest of 64 cases that were repeated whole, r²SCAN+rVV10's values differed by a median 0.013 eV (1%). But three of those searches ended with another path or site, and had values up to fourfold, or 1.5 eV, apart. RPBE has no dispersion term, so can put a state that dispersion binds, as it does a large adsorbed molecule, far too high. The methods' agreement is therefore also counted without it."], "members": [{"member": "H₂(g) + Cl* → H* + HCl(g)", "note": "The path rises with no saddle."}, {"member": "H₂(g) + C₂H₅* → H* + C₂H₆(g)", "note": "No path was found."}, {"member": "H₂O(g) + Cl* → OH* + HCl(g)", "note": "No path was found."}, {"member": "H₂O(g) + C₂H₅* → OH* + C₂H₆(g)", "note": "No path was found."}, {"member": "H₂O(g) + H* → OH* + H₂(g)", "note": "Only a part of the step has a saddle."}, {"member": "NH₃(g) + Cl* → NH₂* + HCl(g)", "note": "The path rises with no saddle."}, {"member": "NH₃(g) + C₂H₅* → NH₂* + C₂H₆(g)", "note": "Its own record lists a doubt.", "r²SCAN+rVV10": -0.43, "HSE06-D3(BJ)": -0.31, "rev-vdW-DF2": -0.33, "RPBE": 0.16}, {"member": "N₂H₄(g) + H* → N₂H₃* + H₂(g)", "note": "Its own record lists a doubt.", "r²SCAN+rVV10": -1.09, "HSE06-D3(BJ)": -0.96, "rev-vdW-DF2": -1.0, "RPBE": -0.3}], "agreement": {"margin": 0.03, "all methods but RPBE": {"on_each_member's_sign": {"agree": 2, "disagree": 0}, "on_each_pair's_order": {"agree": 1, "disagree": 0}}, "all methods": {"on_each_member's_sign": {"agree": 1, "disagree": 1}, "on_each_pair's_order": {"agree": 1, "disagree": 0}}, "HSE06-D3(BJ) against r²SCAN+rVV10": {"on_each_member's_sign": {"agree": 2, "disagree": 0}, "on_each_pair's_order": {"agree": 1, "disagree": 0}, "mean_difference": 0.125, "mean_absolute_difference_as_percent_of_the_mean_size": 16.4, "mean_absolute_difference_in_changes_between_members_as_percent_of_their_mean_size": 1.5}, "rev-vdW-DF2 against r²SCAN+rVV10": {"on_each_member's_sign": {"agree": 2, "disagree": 0}, "on_each_pair's_order": {"agree": 1, "disagree": 0}, "mean_difference": 0.095, "mean_absolute_difference_as_percent_of_the_mean_size": 12.5, "mean_absolute_difference_in_changes_between_members_as_percent_of_their_mean_size": 1.5}, "RPBE against r²SCAN+rVV10": {"on_each_member's_sign": {"agree": 1, "disagree": 1}, "on_each_pair's_order": {"agree": 1, "disagree": 0}, "mean_difference": 0.69, "mean_absolute_difference_as_percent_of_the_mean_size": 90.8, "mean_absolute_difference_in_changes_between_members_as_percent_of_their_mean_size": 30.3}}}, {"quantity": "the adsorption energy, in eV", "methods_and_checks": ["Plane-wave PAW DFT on slabs in VASP 6.6.1, with no zero-point terms. A learned potential proposed the structures, r²SCAN+rVV10 converged them, and any other method is a single point on those. This sort of step hasn't been checked against measurements. Where 17 of our saddles' energies from the gas were set against experiments, mostly for small molecules on silicon and metals, r²SCAN+rVV10 was off by 0.38 eV on average (70% of their mean size), and too low in 16. On the same structures the error was 0.30 eV (55%) in rev-vdW-DF2, 0.28 eV (51%) in RPBE. These checks, and any counts of repeated searches, are from calculations in our DFT code, another code. On our DFT code's structures for 81 cases, VASP's barriers and energies differed from that code's by a mean 0.016 eV in r²SCAN+rVV10 (1.4% of their mean size), by 0.009 eV or less in HSE06-D3(BJ) and RPBE (under 1%), and by 0.031 eV in rev-vdW-DF2 (3%). In the 38 quickest of 64 cases that were repeated whole, r²SCAN+rVV10's values differed by a median 0.013 eV (1%). But three of those searches ended with another path or site, and had values up to fourfold, or 1.5 eV, apart. RPBE has no dispersion term, so can put a state that dispersion binds, as it does a large adsorbed molecule, far too high. The methods' agreement is therefore also counted without it."], "members": [{"member": "H₂(g) + Cl* → H* + HCl(g)", "note": "Its own record lists a doubt. The fragment ends on a neighbouring Al atom, and the group's own site is bare, so the reaction energy includes any difference between those sites.", "r²SCAN+rVV10": -0.32, "HSE06-D3(BJ)": -0.34, "rev-vdW-DF2": -0.25, "RPBE": -0.05}, {"member": "H₂(g) + C₂H₅* → H* + C₂H₆(g)", "r²SCAN+rVV10": -0.29, "HSE06-D3(BJ)": -0.31, "rev-vdW-DF2": -0.22, "RPBE": -0.02}, {"member": "H₂O(g) + Cl* → OH* + HCl(g)", "note": "Its own record lists a doubt. In its lowest product the fragment is on a neighbouring Al atom, and the group's own site is bare, so the reaction energy includes any difference between those sites.", "r²SCAN+rVV10": -2.14, "HSE06-D3(BJ)": -2.04, "rev-vdW-DF2": -1.97, "RPBE": -1.41}, {"member": "H₂O(g) + H* → OH* + H₂(g)", "note": "Its own record lists a doubt. Its largest rise ends at a product far above its lowest. In its lowest product the fragment is on a neighbouring Al atom, and the group's own site is bare, so the reaction energy includes any difference between those sites.", "r²SCAN+rVV10": -2.15, "HSE06-D3(BJ)": -2.05, "rev-vdW-DF2": -1.98, "RPBE": -1.44}, {"member": "NH₃(g) + Cl* → NH₂* + HCl(g)", "note": "Its own record lists a doubt.", "r²SCAN+rVV10": -2.23, "HSE06-D3(BJ)": -2.2, "rev-vdW-DF2": -2.07, "RPBE": -1.5}, {"member": "NH₃(g) + C₂H₅* → NH₂* + C₂H₆(g)", "note": "Its own record lists a doubt.", "r²SCAN+rVV10": -2.17, "HSE06-D3(BJ)": -2.17, "rev-vdW-DF2": -2.02, "RPBE": -1.47}, {"member": "N₂H₄(g) + H* → N₂H₃* + H₂(g)", "note": "Its own record lists a doubt.", "r²SCAN+rVV10": -2.48, "HSE06-D3(BJ)": -2.42, "rev-vdW-DF2": -2.35, "RPBE": -1.46}], "agreement": {"margin": 0.03, "all methods but RPBE": {"on_each_member's_sign": {"agree": 7, "disagree": 0}, "on_each_pair's_order": {"agree": 16, "disagree": 0, "too_close_to_tell": 5}}, "all methods": {"on_each_member's_sign": {"agree": 6, "disagree": 0, "too_close_to_tell": 1}, "on_each_pair's_order": {"agree": 13, "disagree": 1, "too_close_to_tell": 7}}, "HSE06-D3(BJ) against r²SCAN+rVV10": {"on_each_member's_sign": {"agree": 7, "disagree": 0}, "on_each_pair's_order": {"agree": 16, "disagree": 0, "too_close_to_tell": 5}, "mean_difference": 0.0357, "mean_absolute_difference_as_percent_of_the_mean_size": 2.8, "mean_absolute_difference_in_changes_between_members_as_percent_of_their_mean_size": 6.3}, "rev-vdW-DF2 against r²SCAN+rVV10": {"on_each_member's_sign": {"agree": 7, "disagree": 0}, "on_each_pair's_order": {"agree": 17, "disagree": 0, "too_close_to_tell": 4}, "mean_difference": 0.131, "mean_absolute_difference_as_percent_of_the_mean_size": 7.8, "mean_absolute_difference_in_changes_between_members_as_percent_of_their_mean_size": 5.1}, "RPBE against r²SCAN+rVV10": {"on_each_member's_sign": {"agree": 6, "disagree": 0, "too_close_to_tell": 1}, "on_each_pair's_order": {"agree": 13, "disagree": 1, "too_close_to_tell": 7}, "mean_difference": 0.633, "mean_absolute_difference_as_percent_of_the_mean_size": 37.6, "mean_absolute_difference_in_changes_between_members_as_percent_of_their_mean_size": 30.7}}}, {"quantity": "the reaction energy, in eV", "methods_and_checks": ["Plane-wave PAW DFT on slabs in VASP 6.6.1, with no zero-point terms. A learned potential proposed the structures, r²SCAN+rVV10 converged them, and any other method is a single point on those. This sort of step hasn't been checked against measurements. Where 17 of our saddles' energies from the gas were set against experiments, mostly for small molecules on silicon and metals, r²SCAN+rVV10 was off by 0.38 eV on average (70% of their mean size), and too low in 16. On the same structures the error was 0.30 eV (55%) in rev-vdW-DF2, 0.28 eV (51%) in RPBE. These checks, and any counts of repeated searches, are from calculations in our DFT code, another code. On our DFT code's structures for 81 cases, VASP's barriers and energies differed from that code's by a mean 0.016 eV in r²SCAN+rVV10 (1.4% of their mean size), by 0.009 eV or less in HSE06-D3(BJ) and RPBE (under 1%), and by 0.031 eV in rev-vdW-DF2 (3%). In the 38 quickest of 64 cases that were repeated whole, r²SCAN+rVV10's values differed by a median 0.013 eV (1%). But three of those searches ended with another path or site, and had values up to fourfold, or 1.5 eV, apart. RPBE has no dispersion term, so can put a state that dispersion binds, as it does a large adsorbed molecule, far too high. The methods' agreement is therefore also counted without it."], "members": [{"member": "H₂(g) + Cl* → H* + HCl(g)", "note": "Its own record lists a doubt. The fragment ends on a neighbouring Al atom, and the group's own site is bare, so the reaction energy includes any difference between those sites.", "r²SCAN+rVV10": 1.66, "HSE06-D3(BJ)": 1.62, "rev-vdW-DF2": 1.56, "RPBE": 1.34}, {"member": "H₂(g) + C₂H₅* → H* + C₂H₆(g)", "r²SCAN+rVV10": -0.2, "HSE06-D3(BJ)": -0.2, "rev-vdW-DF2": -0.18, "RPBE": -0.6}, {"member": "H₂O(g) + Cl* → OH* + HCl(g)", "note": "Its own record lists a doubt. In its lowest product the fragment is on a neighbouring Al atom, and the group's own site is bare, so the reaction energy includes any difference between those sites.", "r²SCAN+rVV10": 0.32, "HSE06-D3(BJ)": 0.46, "rev-vdW-DF2": 0.26, "RPBE": 0.32}, {"member": "H₂O(g) + C₂H₅* → OH* + C₂H₆(g)", "r²SCAN+rVV10": -1.65, "HSE06-D3(BJ)": -1.45, "rev-vdW-DF2": -1.57, "RPBE": -1.7}, {"member": "H₂O(g) + H* → OH* + H₂(g)", "note": "Its own record lists a doubt. Its largest rise ends at a product far above its lowest. In its lowest product the fragment is on a neighbouring Al atom, and the group's own site is bare, so the reaction energy includes any difference between those sites.", "r²SCAN+rVV10": -1.44, "HSE06-D3(BJ)": -1.25, "rev-vdW-DF2": -1.39, "RPBE": -1.1}, {"member": "NH₃(g) + Cl* → NH₂* + HCl(g)", "note": "Its own record lists a doubt.", "r²SCAN+rVV10": 0.95, "HSE06-D3(BJ)": 1.01, "rev-vdW-DF2": 0.85, "RPBE": 0.96}, {"member": "NH₃(g) + C₂H₅* → NH₂* + C₂H₆(g)", "note": "Its own record lists a doubt.", "r²SCAN+rVV10": -1.01, "HSE06-D3(BJ)": -0.9, "rev-vdW-DF2": -0.99, "RPBE": -1.06}, {"member": "N₂H₄(g) + H* → N₂H₃* + H₂(g)", "note": "Its own record lists a doubt.", "r²SCAN+rVV10": -1.65, "HSE06-D3(BJ)": -1.51, "rev-vdW-DF2": -1.6, "RPBE": -0.92}], "agreement": {"margin": 0.03, "all methods but RPBE": {"on_each_member's_sign": {"agree": 8, "disagree": 0}, "on_each_pair's_order": {"agree": 27, "disagree": 0, "too_close_to_tell": 1}}, "all methods": {"on_each_member's_sign": {"agree": 8, "disagree": 0}, "on_each_pair's_order": {"agree": 25, "disagree": 3}}, "HSE06-D3(BJ) against r²SCAN+rVV10": {"on_each_member's_sign": {"agree": 8, "disagree": 0}, "on_each_pair's_order": {"agree": 27, "disagree": 0, "too_close_to_tell": 1}, "mean_difference": 0.1, "mean_absolute_difference_as_percent_of_the_mean_size": 9.9, "mean_absolute_difference_in_changes_between_members_as_percent_of_their_mean_size": 6.9}, "rev-vdW-DF2 against r²SCAN+rVV10": {"on_each_member's_sign": {"agree": 8, "disagree": 0}, "on_each_pair's_order": {"agree": 27, "disagree": 0, "too_close_to_tell": 1}, "mean_difference": -0.005, "mean_absolute_difference_as_percent_of_the_mean_size": 5.4, "mean_absolute_difference_in_changes_between_members_as_percent_of_their_mean_size": 5.5}, "RPBE against r²SCAN+rVV10": {"on_each_member's_sign": {"agree": 8, "disagree": 0}, "on_each_pair's_order": {"agree": 25, "disagree": 2, "too_close_to_tell": 1}, "mean_difference": 0.0325, "mean_absolute_difference_as_percent_of_the_mean_size": 21.4, "mean_absolute_difference_in_changes_between_members_as_percent_of_their_mean_size": 27.1}}}]}